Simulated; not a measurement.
{"formula": "Li2La2Rh4B", "space_group": "I4/mmm", "property": "electric field gradients and quadrupole couplings", "method": {"name": "r²SCAN", "program": "dft", "known_error": "In our tests on 74 crystals, 83 quadrupole couplings of various elements lay typically 10% from the measured ones, and within 25% four times in five, though small ones can be far off."}, "notes": ["The gradients are for atoms at rest. Vzz is the tensor's principal value of largest size. A coupling is the size of eQVzz/h, for the isotope's tabulated quadrupole moment Q (Stone, IAEA, INDC(NDS)-0833, 2021)."], "caution": "Some of these results are doubtful; see the notes after them.", "values": {"sites": {"Li": {"Vzz_1e21_V_per_m2": -0.16, "asymmetry": 0.0, "isotope": "7Li", "quadrupole_coupling_size_MHz": 0.159, "highest_NQR_line_MHz": 0.079}, "La": {"Vzz_1e21_V_per_m2": -1.14, "asymmetry": 0.0, "isotope": "139La", "quadrupole_coupling_size_MHz": 5.68, "highest_NQR_line_MHz": 1.22}, "Rh": {"Vzz_1e21_V_per_m2": -9.33, "asymmetry": 0.86}, "B": {"Vzz_1e21_V_per_m2": 1.84, "asymmetry": 0.0, "Vzz_axis": "along c", "isotope": "11B", "quadrupole_coupling_size_MHz": 1.81, "highest_NQR_line_MHz": 0.903}}}, "structure": {"cell": {"a": 6.077, "c": 8.065}, "sites": [["Li", "4e", 0, 0, 0.2978], ["La", "4d", 0, 0.5, 0.25], ["Rh", "8h", 0.2421, 0.2421, 0], ["B", "2a", 0, 0, 0]], "relaxed_in": "r²SCAN", "starting_structure": "a calculated one from the Alexandria database"}, "ground_state": {"method": "r²SCAN", "program": "dft", "energy_above_hull_meV_per_atom": 0, "magnetic_order": "none"}, "notes_on_the_results": {"notes": ["By Löwdin's projections, B's p orbital along the axis of Vzz holds 0.69 electrons, and the two across it 0.87 each on average. These counts move charge from anions to cations, so they compare only between sites with like neighbours, and to about 0.03 electron. In our tests an imbalance of under 0.2 electron followed the gradient poorly.", "At Li, La and Rh, a coarser mesh of k-points may change the gradient by up to a quarter, or by 0.04 × 10²¹ V/m² where it is small.", "Where the asymmetry is near 1, Vzz's sign and axis say little."]}, "run_times": {"this_property": ["r²SCAN single point with electric field gradients (9 atoms, 14×14×14 k-mesh): 21 s on 16 vCPUs (Intel Xeon).", "r²SCAN single point with electric field gradients (9 atoms, 11×11×11 k-mesh): 55 s on 4 vCPUs (Intel Xeon).", "r²SCAN single point (9 atoms, 600 k-points): 34 s on 4 vCPUs (Intel Xeon).", "Together these used 12 vCPU-minutes."]}}